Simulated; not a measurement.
{"formula": "CaLaAsTe", "space_group": "R3m", "property": "Bader charges", "method": {"name": "r²SCAN+rVV10, with Bader's analysis of the density", "program": "our DFT code", "known_error": "In our tests on over 100 crystals, our DFT code's and VASP's mean charges of an element differed by 0.01 e in the median, and by about 0.3 e at most, in perchlorates, where our DFT code's match a calculation with all the electrons."}, "notes": ["A Bader charge is not an oxidation state: in a salt it's usually smaller, and in an alloy it also counts how the atoms share the space.", "Our own script averages the atoms' charges, and gives any maximum of the density on a bond between two like atoms of a non-metal or metalloid to those atoms.", "The values leave out spin–orbit coupling.", "The remaining notes are on the crystal's structure and ground state.", "Without spin–orbit coupling, a narrow gap in r²SCAN+rVV10 of a compound of Sb, Te, Hg or Tl can be too wide as well as too narrow.", "With spin–orbit coupling a gap in r²SCAN+rVV10 is usually too narrow, so it needn't be nearer the real one than the gap without."], "values": {"mean_charges_e": {"Ca": 1.46, "La": 1.69, "As": -1.8, "Te": -1.36}, "mean_basin_volumes_Å3": {"Ca": 14.7, "La": 23.2, "As": 39.3, "Te": 45.9}}, "structure": {"cell": {"a": 4.428, "c": 21.755}, "sites": [["Ca", "3a", 0, 0, 0], ["La", "3a", 0, 0, 0.4823], ["As", "3a", 0, 0, 0.7434], ["Te", "3a", 0, 0, 0.2449]], "relaxed_in": "r²SCAN+rVV10", "starting_structure": "a calculated one from the Alexandria database"}, "ground_state": {"method": "r²SCAN+rVV10", "program": "our DFT code", "energy_above_hull_meV_per_atom": 53, "magnetic_order": "none"}, "run_times": {"this_property": ["Our DFT code, r²SCAN+rVV10 single point with Bader charges (4 atoms, 338 k-points): 15 s on 4 vCPUs (AMD EPYC)."]}}